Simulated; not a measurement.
{"formula": "Cu2MgSnSe4", "space_group": "I-4", "property": "self-trapping of a carrier as a small polaron", "of": {"carrier": "electron"}, "method": {"name": "r²SCAN supercell at one k-point, searched from several distortions in PBEsol, with the carrier's self-interaction avoided by taking its energy from an orbital of the distorted, neutral cell and its forces from a run with a twentieth of it", "program": "VASP 6.6.1, with our DFT code for the permittivities", "known_error": "In 34 cases in oxides and halides, of which only three were free holes, it agreed with measurement on whether a carrier traps itself."}, "notes": ["A starting distortion around a single atom was calculated for Sn and Cu, and for no other element.", "Only a few of the crystal's bonds and sites were distorted, so a trap elsewhere isn't ruled out.", "The values leave out spin–orbit coupling.", "The remaining notes are on the crystal's structure and ground state.", "r²SCAN puts Cu's and Ag's filled d levels too high, so such a compound's gap is typically 0.6 to 1.1 eV too narrow, and can close."], "structure": {"cell": {"a": 5.754, "c": 11.597}, "sites": [["Cu", "2a", 0, 0, 0], ["Cu", "2c", 0, 0.5, 0.25], ["Mg", "2b", 0, 0, 0.5], ["Sn", "2d", 0, 0.5, 0.75], ["Se", "8g", 0.2267, 0.25, 0.1239]], "relaxed_in": "r²SCAN", "starting_structure": "a calculated one from the Open Quantum Materials Database"}, "values": {"trapping_energy_eV": 0.0}, "ground_state": {"method": "r²SCAN", "program": "our DFT code", "energy_above_hull_meV_per_atom": 21, "magnetic_order": "none"}, "notes_on_the_results": {"notes": ["The supercell has 48 atoms, and its images lie 10.8 Å apart. In that cell, at one mean-value k-point, away from Γ, VASP relaxed three starting distortions with PBEsol, in which none bound the electron, and then the likeliest of them with r²SCAN. In r²SCAN, at that k-point, the undistorted cell's lowest empty orbital is 54% on Se, 29% on Sn and 16% on Cu, counting only what lies within spheres about the atoms, which would miss much of it if it is s-like.", "No self-trapped electron was found. From the likeliest starting structure it spread too far to count as localised in both functionals, even when the forces that it exerts on the atoms were artificially increased. So the trapping energy is given as 0. A large polaron, wider than the cell, isn't ruled out."]}, "run_times": {"this_property": ["Our DFT code, r²SCAN single point (8 atoms, 4×4×4 k-mesh): 11 s on 4 vCPUs (AMD EPYC).", "Our DFT code, r²SCAN DFPT permittivity and Born charges with their ground state (8 atoms, 4×4×4 k-mesh): 3.1 min on 16 vCPUs (AMD EPYC).", "Our DFT code, r²SCAN DFPT Γ-point phonons with their ground state (8 atoms, 4×4×4 k-mesh): 12 min on 16 vCPUs (AMD EPYC).", "pydefect, finite-size charge corrections: 3 s on 4 vCPUs (AMD EPYC)."]}}